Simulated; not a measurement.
{"formula": "SrZn2Sb2", "space_group": "P-3m1", "property": "point defect", "of": {"defect": "La on Sr's site"}, "method": {"name": "HSE06 supercell at one k-point, with the atoms held where r²SCAN+rVV10 left them after a search in PBEsol, and corrected for its size", "program": "VASP 6.6.1, with our DFT code for the band gap and the permittivities, and pydefect 0.10.1 for the correction", "known_error": "Twenty donors' levels were 0.13 eV from measured ones on average, but the eight deeper than 0.1 eV were 0.3 off and the worst 1.2; those tests had no host whose gap r²SCAN closes."}, "notes": ["Charges from +1 to −1 were calculated, in a supercell of 50 atoms whose images lie 10.9 Å apart. There, at one mean-value k-point, away from Γ, VASP relaxed ten defect structures with PBEsol, and then, with r²SCAN+rVV10, the best at each charge that the defect held. A relaxation stops, often at its first step in the second functional, once it is predicted to gain under 4 meV more in the first or 8 meV in the second, and that gain is counted. One that runs out of steps may have up to 50 meV left. The size correction (after Kumagai and Oba) uses a static permittivity of 18 to 21 by axis, from our DFT code's perturbation theory with r²SCAN. That functional gives this crystal next to no gap, so the permittivity is a rough one, from a coarse k-mesh that avoids the points of high symmetry.", "VASP then ran HSE06 on two of the defect's structures and on the perfect cell, with the atoms held. Those are the states that were stable in r²SCAN or might become so, with any other spin that lay lowest in PBEsol but that neither of the two could hold, and the hybrid hasn't tested any other charge. The valence-band top is the perfect cell's highest level, moved by r²SCAN's step from its k-point to the true top, and the gap of 0.4 eV is HSE06's by our DFT code. Spin–orbit coupling is left out, and may narrow that gap by up to a few tenths of an eV.", "A shallow level's depth isn't the hybrid's own, since the model takes its mass and permittivity from the study in r²SCAN."], "caution": "Some of these results are doubtful; see the notes after them.", "structure": {"cell": {"a": 4.486, "c": 7.684}, "sites": [["Sr", "1a", 0, 0, 0], ["Zn", "2d", "1/3", "2/3", 0.3669], ["Sb", "2d", "1/3", "2/3", 0.729]], "relaxed_in": "r²SCAN+rVV10", "starting_structure": "a measured one from the Crystallography Open Database"}, "values": {"host_band_gap_eV": 0.38, "stable_charges": [1, 0], "transition_levels": [{"charges": "+1/0", "above_valence_band_eV": 0.38, "below_conduction_band_eV": 0.0, "kind": "shallow donor"}]}, "ground_state": {"method": "r²SCAN+rVV10", "program": "our DFT code", "energy_above_hull_meV_per_atom": 0, "magnetic_order": "none"}, "notes_on_the_results": {"notes": ["As the Fermi level rises through the gap, the defect's charge goes from +1 to 0. (+1/0) is shallow: no deeper state of its electron was found, and a hydrogen-like model with a calculated band mass of 0.13 free-electron masses binds it by under 0.01 eV. No negative state was found to be stable in the gap.", "Counting from the valence-band top, the study from r²SCAN+rVV10's energies, in the same gap, has (+1/0) shallow, under 0.01 eV from the conduction-band bottom by a hydrogen-like model.", "At a charge of +1, it has 6 Sb at 3.25 to 3.28 Å and 6 Zn at 3.81 Å, where Sr had 6 Sb at 3.32 Å and 6 Zn at 3.83 Å.", "In HSE06 some of the charge is in a band at a charge of 0, so that state is left out.", "Where La has a partly filled d or f shell, its levels are less sure, since its structures and spins come from semilocal functionals, and a hybrid too can misplace such a shell. At a charge of −1 the extra electrons spread widely from each of the search's usual starting structures that settled in PBEsol, whose conduction band lies too low. So four distorted starting structures were relaxed again at a k-point where that band lies 0.62 eV higher. None gave a settled structure with those electrons localised in the gap. A DX centre isn't ruled out.", "These further numbers aren't settled. A state at a charge of 0 isn't counted, since some of the charge is in a band. If it is counted, then by HSE06's own states, at +1 and 0, (+1/0) lies 0.29 eV inside the conduction band. The energy of so spread an electron depends on the cell. At its one k-point, the perfect crystal's lowest empty level lies 0.50 eV above the conduction-band bottom, and the electron gains up to 0.10 eV by exchange with itself.", "With so narrow a gap in r²SCAN the bands are far from parabolic, so the band mass is rough, and so is a shallow level's depth. Only the nearest neighbours are listed, so longer bonds may be left out.", "In r²SCAN+rVV10 the crystal's bands meet or nearly do, so its step to the valence-band top is rough.", "The remaining notes are on the crystal's structure and ground state.", "Learned potentials relaxed some other structures of this formula and put them higher, and DFT didn't calculate them, so one may still be lower.", "The ground state's bands, in r²SCAN+rVV10, touch or overlap only slightly, and that functional can close a real gap."]}, "run_times": {"this_property": ["Our DFT code, r²SCAN single point, 2 runs (5 atoms): 6 s (75 k-points) and 9 s (847 k-points) on 4 vCPUs (AMD EPYC).", "Our DFT code, r²SCAN single point with band energies, 2 runs (5 atoms, 375 k-points): 7 s (bands at 9 k-points) and 15 s (bands at 203 k-points) on 4 vCPUs (AMD EPYC).", "Our DFT code, r²SCAN single point with band energies (5 atoms, 375 k-points, bands at 679 k-points): 8 s on 16 vCPUs (AMD EPYC).", "Our DFT code, HSE06 single point with band energies, 4 runs (5 atoms, 144 k-points): from 32 s (bands at 1 k-point) to 52 s (bands at 4 k-points) on 16 vCPUs (AMD EPYC), summing to 3.0 min.", "Our DFT code, r²SCAN single point with band energies (5 atoms, 196 k-points, bands at 4 k-points): 6 s on 4 vCPUs (AMD EPYC).", "Our DFT code, r²SCAN DFPT permittivity and Born charges with their ground state (5 atoms, 75 k-points): 2.4 min on 4 vCPUs (AMD EPYC).", "Our DFT code, r²SCAN DFPT Γ-point phonons with their ground state (5 atoms, 75 k-points): 4.7 min on 4 vCPUs (AMD EPYC).", "pydefect, finite-size charge corrections, 10 runs: 2 to 3 s each on 4 vCPUs (AMD EPYC), summing to 22 s.", "Its runs, timed or not, include those on the perfect crystal, and the semilocal search for the defect's structures."]}}